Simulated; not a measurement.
{"formula": "AuO(OH)", "space_group": "P-1", "property": "orbital make-up of the electronic states", "method": {"name": "r²SCAN, with Löwdin's projections of the states", "program": "our DFT code", "known_error": "In our tests on 61 crystals, our DFT code and VASP agreed within 0.05 eV on a centre and 1 point on a share nine times in ten, but another choice of orbitals often changes a share by 10 to 60% of itself, and typically moves a centre by 0.1 eV, or by 0.3 for an early metal's d and 0.7 for a metal's p."}, "notes": ["Our DFT code projects the states on free atoms' orbitals, made orthogonal by Löwdin's method, and our own script averages over energy, so counts and shares are approximate.", "A shell's centre is the mean energy of the middle 80% of its filled states, over all its element's atoms, and its marks are the means around their 10% and 90% points. Its count includes its share of the bonds, so a formally empty shell has one too.", "What a shell has below the lowest energy that is counted, as in the 2s bands of N, O and F, is left out, so its count can be short.", "Energies are from the valence-band top, and states are counted down to −12 eV. A shell may have gaps between its marks, so its centre is a mean and needn't be a level. Weight in a distant band can pull a mark far out, and the centre too.", "The shares of the highest filled and the lowest empty state are means over any states that are degenerate with them. Those within 0.3 eV can differ, since a flatter band nearby can outweigh that state.", "The rest of the states lies in shells that aren't named, such as most elements' outer s, or in no orbital, as between the atoms. Most metals' empty p shells aren't projected on, so their neighbours' counts and shares take in part of that weight.", "These states are calculated without spin–orbit coupling, which would split Au 5d."], "caution": "The crystal's structure or ground state is in some doubt; see the notes after the results.", "values": {"filled_shells": {"Au 5d": {"electrons_per_atom": 8.8, "centre_eV": -4.15, "lower_mark_eV": -7.3, "upper_mark_eV": -1.7}, "O 2p": {"electrons_per_atom": 4.9, "centre_eV": -4.1, "lower_mark_eV": -8.0, "upper_mark_eV": -1.1}, "H 1s": {"electrons_per_atom": 0.3, "centre_eV": -7.63, "lower_mark_eV": -8.7, "upper_mark_eV": -3.3}}, "shares_within_0.3_eV_of_the_valence_band_top_percent": {"O 2p": 67, "Au 5d": 30, "the rest": 2}, "shares_within_0.3_eV_of_the_conduction_band_bottom_percent": {"Au 5d": 47, "O 2p": 40, "H 1s": 1, "the rest": 12}, "shares_of_the_highest_filled_state_percent": {"O 2p": 66, "Au 5d": 32, "the rest": 2}, "shares_of_the_lowest_empty_state_percent": {"Au 5d": 48, "O 2p": 38, "H 1s": 1, "the rest": 13}}, "structure": {"cell": {"a": 4.085, "b": 4.625, "c": 5.393, "alpha": 91.59, "beta": 90.8, "gamma": 113.4}, "sites": [["Au", "1a", 0, 0, 0], ["Au", "1f", 0.5, 0, 0.5], ["O", "2i", 0.0558, 0.7765, 0.297], ["O", "2i", 0.2487, 0.7829, 0.8002], ["H", "2i", 0.0826, 0.5389, 0.7523]], "relaxed_in": "r²SCAN", "starting_structure": "a calculated one from the Materials Project"}, "ground_state": {"method": "r²SCAN", "program": "our DFT code", "energy_above_hull_meV_per_atom": 18, "magnetic_order": "none"}, "notes_on_the_results": {"notes": ["The remaining notes are on the crystal's structure and ground state.", "Learned potentials relaxed some other structures of this formula and put them higher, and DFT didn't calculate them, so one may still be lower.", "In our tests on compounds of Rh, Ir, Pd, Pt or Au with oxygen or a halogen, so narrow a gap in r²SCAN was typically 45 to 65% narrower than HSE06's, which may itself be too wide."]}, "run_times": {"this_property": ["Our DFT code, r²SCAN single point with density of states (8 atoms, 210 k-points, 2,145-point k-mesh for the density of states): 26 s on 16 vCPUs (Intel Xeon)."]}}